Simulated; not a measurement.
{"formula": "Mn2Pd8In", "space_group": "C2/m", "property": "magnetic ground state among collinear orders", "method": {"name": "r²SCAN", "program": "dft", "known_error": "On metals of V to Ni other than oxides and halides in our tests, it told rightly whether a magnet has a net moment or is an antiferromagnet in 82 of 96, made strong magnets' net moments 14% too large on average, and gave moments to 13 of 22 that have no magnetic order. Its competing phases and elements may have used any of our builds. Put on one zero, their energies agreed within 0.13 meV per atom in nine of ten, but about one magnetic run in fifty ended in another state."}, "notes": ["The moments are spins alone, and a site's is that within a sphere whose radius is about 0.4 of its atom's shortest bond.", "Plain r²SCAN's moments in the antiferromagnetic metals that we tested were about right where the measured ones are large, but 1 to 2 μB too high where those are about 2 μB or less. Plain r²SCAN also gives moments, small or large, to many metals that have no magnetic order."], "caution": "Some of these results are doubtful; see the notes after them.", "values": {"magnetic_order": "antiferromagnetic", "kind_of_order_is_decided_in_this_method": true, "net_moment_μB_per_formula_unit": 0.0, "site_moments_μB": {"Mn": [4.15, -4.15]}, "list_of_orders": [{"order": "the ground state's order (spins opposed in all of the Mn–Mn pairs at 2.97 Å, all at 4.65 Å, all at 6.06 Å and none at 6.21 Å)", "energy_meV_per_magnetic_atom": -69}, {"order": "spins opposed in all of the Mn–Mn pairs at 2.97 Å, none at 4.65 Å, all at 6.06 Å and all at 6.21 Å", "energy_meV_per_magnetic_atom": -60}, {"order": "spins opposed in all of the Mn–Mn pairs at 2.97 Å, all at 4.65 Å, none at 6.06 Å and none at 6.21 Å", "energy_meV_per_magnetic_atom": -60}, {"order": "spins opposed in all of the Mn–Mn pairs at 2.97 Å, none at 4.65 Å, none at 6.06 Å and all at 6.21 Å", "energy_meV_per_magnetic_atom": -50}, {"order": "parallel spins", "energy_meV_per_magnetic_atom": 0}]}, "structure": {"cell": {"a": 14.06, "b": 4.012, "c": 6.185, "beta": 105.45}, "sites": [["Mn", "4i", 0.2753, 0, 0.3532], ["Pd", "4i", 0.0972, 0, 0.4627], ["Pd", "4i", 0.1818, 0, 0.9156], ["Pd", "4i", 0.356, 0, 0.8031], ["Pd", "4i", 0.4556, 0, 0.2744], ["In", "2a", 0, 0, 0]], "relaxed_in": "r²SCAN", "starting_structure": "a calculated one from the Alexandria database"}, "ground_state": {"method": "r²SCAN", "program": "dft", "energy_above_hull_meV_per_atom": 16}, "notes_on_the_results": {"notes": ["By their coarse meshes of k-points, the list's energies can be several meV off.", "Spins are opposed in all of the Mn–Mn pairs at 2.92 Å and in none at 4.01 Å. The spins form alternating (001) layers, 1.8 to 4.2 Å apart.", "This is the lowest state found from 12 collinear starts. The list's distances and energies, per Mn, are from rougher runs with fewer k-points, on the structure relaxed from parallel spins. With the two compared states relaxed and with the full k-points, this state lies 73 meV per Mn below parallel spins. The list leaves out further states, from −36 up."]}}